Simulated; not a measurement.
{"formula": "TiSi2", "space_group": "Fddd", "property": "relaxed structure and ground state", "method": {"name": "r²SCAN0", "program": "dft", "in_general": "The crystal is relaxed with density functional theory in a plane-wave PAW code, using r²SCAN0, a hybrid of r²SCAN with a quarter of exact exchange, with spin. DFT starts from a learned potential's guess (PET-MAD or PET-OMat) where that lies near the starting structure, and from the starting structure too where the guess goes far. A few collinear magnetic orders are tried wherever a moment survives, and the relaxation keeps the starting symmetry unless such an order lowers it. All this is at 0 K, for perfectly ordered crystals, without zero-point energy, spin–orbit coupling, a Hubbard U or long-range dispersion forces. Here r²SCAN relaxes each crystal first and searches its magnetic orders. r²SCAN0 then relaxes it again on a coarser k-mesh, and its energy is corrected to the usual mesh by the change that r²SCAN shows between the two. In HSE06, where we tested it, that leaves an error of about 2 meV per atom in an insulator, and up to 20 in a metal. Where both functionals give a crystal no moments and a gap of over 0.15 eV, and r²SCAN shows that the coarser mesh displaces its structure, that is corrected in the same way."}, "notes": ["r²SCAN0 began from r²SCAN's result, and ran on a coarser k-mesh. Its energy is corrected to the usual mesh by the change that r²SCAN shows between the two, which in a metal leaves it uncertain by 5 to 20 meV per atom."], "structure": {"origin_choice": 2, "cell": {"a": 4.756, "b": 8.19, "c": 8.445}, "sites": [["Ti", "8a", 0.125, 0.125, 0.125], ["Si", "16f", 0.125, 0.4613, 0.125]], "relaxed_in": "r²SCAN0", "starting_structure": "a measured one from the Crystallography Open Database", "before_relaxation": {"space_group": "Fddd", "origin_choice": 2, "cell": {"a": 4.8, "b": 8.268, "c": 8.552}, "sites": [["Ti", "8a", 0.125, 0.125, 0.125], ["Si", "16f", 0.125, 0.4617, 0.125]]}}, "values": {"volume_Å3_per_atom": 13.71, "density_g_per_cm3": 4.2, "formation_energy_eV_per_atom": -0.541, "band_gap_eV": 0.0, "magnetic_order": "none"}, "measured": ["Measured at an unlisted temperature: a = 4.800 Å, b = 8.268 Å and c = 8.552 Å (Materials Research Society Symposia Proceedings 646 N4.3.1, 2001; COD 1532210). The relaxed volume is 3.1% smaller. In the measured cell, the relaxed fractional coordinates put every atom within 0.01 Å of its measured place."], "notes_on_the_results": {"notes": ["Relaxed TiSi₂: space group Fddd, 6 atoms in the primitive cell, 13.71 Å³ per atom, 4.20 g/cm³", "Neighbours: Ti has 10 Si (4 at 2.52, 4 at 2.73 and 2 at 2.75 Å) and 4 Ti at 3.17 Å. Si has 5 Si (2 at 2.50, 1 at 2.68 and 2 at 2.77 Å) and 5 Ti (2 at 2.52, 2 at 2.73 and 1 at 2.75 Å).", "Formation energy: −0.541 eV per atom, from ω-Ti (space group P6/mmm, ferrimagnetic in the lowest state that our search found in r²SCAN0, unlike the real metal; r²SCAN0 puts this form 99 meV per atom lower than hcp Ti) and Si (space group Fd-3m).", "Magnetism: no moments. No lower state with moments came from a search in r²SCAN, or from a start with high spins in r²SCAN0.", "r²SCAN had relaxed the crystal to 13.96 Å³ per atom.", "Band gap (r²SCAN0): none, so it is a metal."]}, "run_times": {"this_calculation": ["r²SCAN single point, 7 runs (6 atoms): from 9 s (5×5×5 k-mesh, spin-polarised) to 19 s (1,080 k-points) on 4 vCPUs (Intel Xeon), summing to 84 s.", "r²SCAN relaxation (6 atoms, 8×8×8 k-mesh, 6 steps): 16 s on 4 vCPUs (Intel Xeon).", "r²SCAN relaxation (6 atoms, 1,080 k-points, 5 steps): 11 s on 16 vCPUs (Intel Xeon).", "r²SCAN0 single point, 3 runs (6 atoms, 135 k-points): from 33 s to 88 s (spin-polarised) on 16 vCPUs, summing to 3.0 min.", "r²SCAN0 relaxation (6 atoms, 135 k-points, 5 steps): 50 s on 16 vCPUs (AMD EPYC).", "Together these used 70 vCPU-minutes."]}}